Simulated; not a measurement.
{"formula": "Rb3Mn2Br7", "space_group": "I4/mmm", "property": "magnetic ordering temperature, exchange couplings and magnons", "method": {"name": "r²SCAN+U+rVV10 (U = 1.7 eV on Mn) fit to collinear orders' energies, with a classical Monte Carlo", "program": "The DFT code and UppASD 6.0.2", "known_error": "On oxides and fluorides with a U it was mostly too low, and came within a quarter of the measured ordering temperature for 7 of 9 in our first test but only 1 of 11 in a second, where it gave 0.1 to 2 times the measured one, and it was far too high for a ferromagnetic iodide."}, "notes": ["The couplings are from the energies of collinear orders, with the relaxed crystal held. 13 runs were made, in cells of up to 24 atoms. The k-meshes have 15 to 25 points.", "The Curie–Weiss temperature is much rougher than an ordering temperature, and can have the wrong sign where couplings compete.", "A coupling's neighbours are the number of such pairs that an atom of its first site has, on average.", "With the same couplings, quantum spins S would have mean-field and Curie–Weiss temperatures (S + 1)/S times as large as these classical ones.", "With a U the couplings and magnons may still be too strong. Classical spins order too low, which can hide that in the temperature.", "The remaining notes are on the crystal's structure and ground state.", "In our tests on five chlorides and bromides, the gap in r²SCAN with a U was up to 1.5 eV too narrow.", "r²SCAN+U+rVV10 can choose the wrong magnetic order, or give one to a crystal that really has none."], "caution": "Some of these results are doubtful; see the notes after them.", "structure": {"cell": {"a": 5.323, "c": 27.362}, "sites": [["Rb", "2a", 0, 0, 0], ["Rb", "4e", 0, 0, 0.1803], ["Mn", "4e", 0, 0, 0.4001], ["Br", "2b", 0, 0, 0.5], ["Br", "4e", 0, 0, 0.3039], ["Br", "8g", 0, 0.5, 0.0949]], "relaxed_in": "r²SCAN+U+rVV10 (U = 1.7 eV on Mn)", "starting_structure": "a calculated one from the Materials Project"}, "values": {"neel_temperature_K": 50, "mean_field_temperature_K": 102, "curie_weiss_temperature_K": -139, "model_keeps_the_order": true, "magnon_bandwidth_meV": 10, "fastest_magnon_speed_km_per_s": 5.6, "mean_spins_with_what_they_induce_μB": {"Mn": 5.0}, "chief_couplings": [{"pair": "Mn–Mn", "distance_Å": 5.32, "neighbours": 4, "spins": "opposed", "J_meV": -6.53}, {"pair": "Mn–Mn", "distance_Å": 5.46, "neighbours": 1, "spins": "opposed", "J_meV": -5.03}, {"pair": "Mn–Mn", "distance_Å": 7.53, "neighbours": 4, "spins": "parallel", "J_meV": -0.49}, {"pair": "Mn–Mn", "distance_Å": 7.63, "neighbours": 4, "spins": "parallel", "J_meV": -0.69}]}, "ground_state": {"method": "r²SCAN+U+rVV10", "program": "dft", "energy_above_hull_meV_per_atom": 11, "magnetic_order": "antiferromagnetic"}, "notes_on_the_results": {"notes": ["They are fitted to E = −Σ J e·e over pairs of unit vectors, so a positive J favours parallel spins. There are 6 couplings, out to 9.3 Å, which take in those of longer bonds. Of the couplings, 2 are too small to tell from none, and taken as none. The fit misses the energies by 0.11 meV per spin, where those energies span 31 meV per spin.", "All of one atom's couplings add up to: Mn +26.4 meV. In such a sum each counts as positive where it favours this order. In the model, parallel spins lie 31 meV per spin above this order, with the structure held.", "In the model this order is stable against every small turn, so no spiral, canting or other order lies lower.", "In one direction its order has next to no stiffness, since its layers or chains are hardly coupled or since couplings cancel, and a lone layer or chain of such spins never quite orders. So the Monte Carlo's figure is only an estimate: the temperature at which the order spreads across the finite sample that was simulated, or across one of its layers. Whether and where the real crystal orders would depend on its anisotropy and on quantum fluctuations, which are left out.", "The magnons are from linear spin-wave theory without anisotropy. The long waves' speed in the slowest direction couldn't be settled."]}, "run_times": {"this_property": ["r²SCAN+U+rVV10 single point, 11 runs (24 atoms, spin-polarised): from 6 s (15 k-points) to 16 s (25 k-points) on 16 vCPUs (AMD EPYC), summing to 1.9 min.", "r²SCAN+U+rVV10 single point, 2 runs (12 atoms, 25 k-points, spin-polarised): 14 to 16 s each on 4 vCPUs (AMD EPYC).", "UppASD, classical Heisenberg Monte Carlo temperature scan with the model's ground state and spin waves (4 spins and 26 couplings per cell, supercells of some thousands of spins): 47 s on 16 vCPUs (AMD EPYC).", "Together these used 45 vCPU-minutes."]}}